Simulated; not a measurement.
{"material": "amorphous SiO₂/largely crystalline HfO₂ with an oxide layer of 50% Lu and 50% P", "family": "dipole layers between amorphous silica and largely crystalline hafnia", "design": {"dopant": "P", "codopant": "Lu", "share": 50}, "added_cations_1e14_per_cm2": {"Lu": 3.63, "P": 3.63}, "method": "Learned potentials made this structure. NEP89 quenched the two films, and PET-MAD relaxed them, and then, with every mass set to 25 u, melted the middle of the stack at 5000 K, held it at 3200 K for 4.5 ps, cooled it to 1400 K in 9 ps and then to 100 K, and relaxed it. r²SCAN at 500 eV (PAW, Γ point, dipole correction) then relaxed it for up to 12 steps, towards 0.12 eV/Å. Atoms tagged 0 stayed where the potentials put them, and those tagged 2 moved as one body. The undoped stacks' and crystalline oxides' values were calculated beforehand in the DFT code, with the same PAW files. A threshold shift is the vacuum step of a blank, which is the same stack with a layer of HfO₂, less this stack's. In trials with P alone, no chain of bonds joined the silica to the hafnia in 3 of 16 cells. The shift of such a cell is that of two separate faces with the oxide between them, and not of a bonded gate stack.", "check_against_measurements": "This method missed its check: for six elements, differences between mean shifts were 0.32 V off, where 0.25 was allowed and predicting no change gives 0.44. That supports a large change's direction, and not its size. The other quantities are unchecked. No measured shift was compared for Lu. No measured shift was compared for P.", "limits": "There is no silicon channel, gate metal or fixed charge, and the layer was put at the interface by hand. The potentials have no explicit long-range electrostatics. PET-MAD's energies favour large dipoles more than r²SCAN's do, so it probably exaggerates differences between layers. The slab's free faces can set its gap. The melt's height is fixed by an assumed volume for each oxide, which the added thickness mostly repeats.", "note": "This is one small glass. Its step scatters from glass to glass by 0.6 to 1.2 V, depending on the layer, so only the mean of many is a prediction. A state's shares are as the DFT code divides it among the atoms, and another division would give other shares.", "zero_of_the_shifts": "The blank only adds HfO₂ to HfO₂, which should shift nothing, yet its vacuum step lies 0.26 ± 0.05 V from that of the stack with no layer, for an unknown cause. So the zero of these shifts is unsure by about that much, and those from the blank were mostly more negative than the measured ones.", "threshold_shift_of_all_cells_V": {"mean": -0.295, "standard_error": 0.094, "cells": 126, "mean_from_the_stack_with_no_layer": -0.034}, "r2SCAN": {"vacuum_step_hafnia_less_silica_eV": -0.074, "slab_gap_eV": 4.288, "highest_filled_state_shares": {"O": 0.96, "Si": 0.0, "Hf": 0.02, "Lu": 0.01, "P": 0.01}, "lowest_empty_state_shares": {"O": 0.69, "Si": 0.19, "Hf": 0.01, "Lu": 0.11, "P": 0.01}, "threshold_shift_V": -1.215, "largest_force_left_eV_per_angstrom": 1.153, "dopants": {"Lu": {"effective_coordination_number": 4.59, "oxygen_bond_angstrom": 2.203, "share_of_its_oxygens_on_Si": 0.17, "share_of_its_oxygens_on_Hf": 0.33}, "P": {"effective_coordination_number": 3.96, "oxygen_bond_angstrom": 1.543, "share_of_its_oxygens_on_Si": 0.0, "share_of_its_oxygens_on_Hf": 0.44}}, "Si_O_Si_bridges": 47, "oxygens_on_one_Si": 2, "O_O_bonds": 0}, "structure_from_the_learned_potentials": {"cell_angstrom": [10.5, 10.5, 30.0], "elements": "O O O Si O Si Si Si Si O O O Si O O Si O O Si O Si O O Si O Si O Si O Si O O O O O Si O O Si O Si O O O O O O Si O O O O O O O Si O Si Si Si Si O Si O O O O O Si O O O O Hf O Hf Hf O O O O O O O O O Hf Hf O O O Hf O Hf O O O O Hf O Hf O O O Hf O Hf Hf O O O O Hf Hf Hf O Hf Hf O Hf O O O Hf Hf Hf O O O Hf O Hf O O O O O O O O Hf O O O O O Lu O O O Lu O O O O O P Lu O O P O O Lu O P P O", "tags": "101001111001011111000011000010001111110101010010000100011110101101010100221221221222211121211122222122112111212212211112111122121221112121111222111111111111111111111111", "positions_angstrom": [[2.395, 5.334, 10.702], [8.64, 5.703, 7.705], [2.402, 9.838, 9.16], [5.654, 4.928, 6.895], [6.681, 10.021, 9.005], [5.928, 0.926, 9.272], [10.447, 3.203, 11.403], [2.211, 6.66, 11.677], [1.525, 4.784, 9.418], [6.353, 4.644, 8.342], [8.553, 8.902, 7.587], [1.118, 2.57, 12.316], [1.719, 0.686, 8.686], [7.899, 0.692, 12.281], [7.962, 6.078, 12.141], [9.238, 0.439, 11.366], [4.586, 0.631, 10.171], [0.208, 0.046, 12.096], [2.967, 1.622, 6.117], [2.766, 3.223, 5.806], [8.082, 9.222, 9.084], [2.188, 3.916, 8.175], [7.813, 7.876, 10.005], [1.436, 1.111, 11.703], [8.873, 7.211, 5.558], [7.969, 4.474, 8.552], [9.904, 9.843, 5.546], [2.728, 4.519, 6.76], [9.493, 1.988, 10.922], [0.227, 0.651, 6.087], [0.451, 7.987, 6.928], [4.494, 1.259, 5.624], [7.163, 3.443, 12.307], [9.106, 10.111, 9.983], [8.228, 4.511, 10.114], [2.915, 8.387, 9.445], [1.447, 1.393, 10.096], [6.193, 7.654, 12.096], [8.563, 2.838, 6.164], [2.862, 0.707, 12.249], [8.208, 5.837, 6.134], [6.781, 1.897, 10.245], [2.876, 1.287, 7.711], [4.634, 4.827, 17.486], [8.455, 3.114, 7.778], [5.592, 3.574, 6.03], [1.065, 6.805, 12.736], [9.53, 8.482, 6.374], [0.432, 0.506, 7.703], [6.58, 5.996, 6.087], [1.726, 0.815, 5.425], [1.989, 7.914, 10.663], [4.114, 5.325, 7.021], [0.811, 6.047, 8.714], [7.326, 1.817, 5.749], [7.795, 7.604, 11.621], [4.6, 9.482, 12.294], [4.379, 0.497, 11.786], [4.739, 8.068, 11.542], [1.43, 6.865, 7.462], [6.862, 1.912, 11.876], [1.761, 5.754, 6.311], [8.182, 4.566, 11.726], [0.384, 3.87, 10.024], [8.563, 4.352, 5.478], [3.775, 6.968, 12.29], [5.712, 1.647, 7.862], [4.46, 8.19, 9.964], [5.797, 2.002, 6.292], [8.799, 8.54, 12.406], [2.737, 7.598, 8.092], [9.898, 2.016, 5.783], [8.209, 3.1, 22.762], [9.683, 10.099, 24.146], [6.797, 6.711, 19.065], [9.684, 3.099, 24.146], [1.845, 8.349, 23.043], [1.576, 8.392, 20.86], [0.479, 4.847, 24.514], [2.958, 6.599, 22.759], [6.25, 2.332, 18.722], [5.68, 6.601, 22.565], [8.538, 1.35, 24.575], [3.286, 4.849, 24.573], [8.207, 6.602, 22.762], [3.654, 3.094, 19.258], [5.324, 3.112, 20.459], [8.033, 8.338, 19.146], [0.478, 8.35, 24.517], [9.555, 8.418, 20.537], [5.678, 10.099, 22.565], [5.464, 10.124, 20.484], [1.556, 4.721, 20.645], [2.788, 8.424, 19.164], [0.432, 3.098, 22.558], [5.727, 1.348, 24.522], [2.961, 3.099, 22.758], [8.538, 8.351, 24.575], [4.432, 3.098, 24.149], [4.317, 1.301, 20.877], [7.096, 1.35, 23.05], [3.285, 1.35, 24.572], [4.332, 5.016, 20.537], [4.074, 6.904, 18.805], [7.097, 4.85, 23.048], [8.969, 3.128, 18.966], [5.37, 6.756, 20.44], [0.137, 10.134, 20.465], [0.429, 10.098, 22.559], [6.839, 4.654, 20.736], [0.43, 6.6, 22.56], [8.539, 4.852, 24.574], [8.065, 5.018, 19.107], [7.094, 8.35, 23.052], [1.848, 4.847, 23.043], [1.542, 1.349, 20.98], [3.068, 5.09, 18.868], [2.862, 1.265, 19.446], [9.538, 4.903, 20.675], [4.429, 10.098, 24.149], [1.13, 2.435, 18.748], [4.246, 8.483, 20.691], [1.625, 6.664, 18.921], [0.221, 6.58, 20.358], [1.846, 1.349, 23.042], [9.683, 6.6, 24.146], [9.157, 9.644, 15.452], [5.727, 4.848, 24.519], [9.515, 1.335, 20.736], [4.43, 6.598, 24.149], [5.682, 3.098, 22.564], [8.044, 1.323, 19.308], [2.089, 8.767, 17.095], [1.953, 4.105, 17.16], [3.285, 8.349, 24.571], [1.47, 9.577, 14.883], [0.478, 1.35, 24.514], [6.861, 1.385, 20.968], [6.867, 10.105, 19.04], [9.4, 10.306, 18.607], [0.063, 3.163, 20.449], [2.957, 10.099, 22.759], [8.207, 10.1, 22.762], [5.726, 8.349, 24.524], [4.128, 10.254, 18.79], [3.493, 7.97, 15.168], [5.326, 7.331, 14.419], [9.306, 6.605, 18.826], [0.994, 7.266, 15.372], [7.154, 4.682, 17.275], [0.334, 10.323, 16.9], [6.964, 0.237, 16.311], [5.653, 3.139, 15.967], [5.42, 1.496, 12.51], [1.474, 10.193, 18.945], [5.768, 5.599, 15.38], [7.67, 9.41, 15.935], [10.495, 8.367, 13.705], [2.927, 1.69, 17.22], [7.796, 8.45, 17.117], [1.648, 2.629, 17.253], [6.821, 8.7, 14.859], [9.635, 4.216, 12.328], [5.325, 1.418, 17.086], [0.613, 1.921, 16.385], [2.072, 8.306, 15.618], [5.803, 4.567, 16.541], [6.82, 8.396, 20.933]]}, "structure_after_r2SCAN": {"cell_angstrom": [10.5, 10.5, 30.0], "elements": "O O O Si O Si Si Si Si O O O Si O O Si O O Si O Si O O Si O Si O Si O Si O O O O O Si O O Si O Si O O O O O O Si O O O O O O O Si O Si Si Si Si O Si O O O O O Si O O O O Hf O Hf Hf O O O O O O O O O Hf Hf O O O Hf O Hf O O O O Hf O Hf O O O Hf O Hf Hf O O O O Hf Hf Hf O Hf Hf O Hf O O O Hf Hf Hf O O O Hf O Hf O O O O O O O O Hf O O O O O Lu O O O Lu O O O O O P Lu O O P O O Lu O P P O", "tags": "101001111001011111000011000010001111110101010010000100011110101101010100221221221222211121211122222122112111212212211112111122121221112121111222111111111111111111111111", "positions_angstrom": [[2.728, 5.188, 10.45], [8.64, 5.703, 7.705], [2.245, 9.799, 9.282], [5.654, 4.928, 6.895], [6.681, 10.021, 9.005], [5.894, 0.902, 9.27], [10.322, 3.424, 11.465], [2.61, 6.386, 11.557], [1.568, 4.791, 9.392], [6.353, 4.644, 8.342], [8.553, 8.902, 7.587], [1.007, 2.763, 12.313], [1.719, 0.686, 8.686], [8.02, 0.66, 12.241], [7.274, 5.979, 12.058], [9.311, 0.614, 11.246], [4.549, 0.593, 10.151], [0.258, 0.252, 11.92], [2.967, 1.622, 6.117], [2.766, 3.223, 5.806], [8.082, 9.222, 9.084], [2.188, 3.916, 8.175], [7.906, 7.82, 9.934], [1.437, 1.352, 11.631], [8.873, 7.211, 5.558], [7.969, 4.474, 8.552], [9.904, 9.843, 5.546], [2.728, 4.519, 6.76], [9.418, 2.197, 10.876], [0.227, 0.651, 6.087], [0.451, 7.987, 6.928], [4.494, 1.259, 5.624], [7.03, 3.322, 12.32], [9.097, 10.164, 9.954], [8.151, 4.517, 10.127], [2.942, 8.382, 9.46], [1.499, 1.578, 10.007], [6.377, 8.251, 11.953], [8.563, 2.838, 6.164], [2.882, 1.089, 12.226], [8.208, 5.837, 6.134], [6.752, 1.838, 10.265], [2.876, 1.287, 7.711], [5.009, 4.09, 17.124], [8.455, 3.114, 7.778], [5.592, 3.574, 6.03], [1.527, 6.198, 12.649], [9.53, 8.482, 6.374], [0.432, 0.506, 7.703], [6.58, 5.996, 6.087], [1.726, 0.815, 5.425], [2.195, 7.725, 10.722], [4.114, 5.325, 7.021], [0.811, 6.047, 8.714], [7.326, 1.817, 5.749], [7.812, 7.529, 11.555], [4.075, 9.374, 12.214], [4.282, 0.434, 11.762], [4.83, 8.129, 11.456], [1.43, 6.865, 7.462], [6.855, 1.762, 11.893], [1.761, 5.754, 6.311], [7.906, 4.527, 11.724], [0.356, 4.105, 10.139], [8.563, 4.352, 5.478], [4.217, 6.697, 12.032], [5.712, 1.647, 7.862], [4.527, 8.278, 9.868], [5.797, 2.002, 6.292], [9.125, 7.913, 12.332], [2.737, 7.598, 8.092], [9.898, 2.016, 5.783], [8.618, 2.349, 22.457], [10.092, 9.348, 23.842], [7.217, 5.945, 18.797], [10.094, 2.348, 23.842], [2.254, 7.598, 22.739], [1.99, 7.638, 20.556], [0.888, 4.096, 24.21], [3.368, 5.848, 22.454], [6.671, 1.564, 18.432], [6.089, 5.85, 22.26], [8.947, 0.6, 24.27], [3.695, 4.098, 24.268], [8.616, 5.852, 22.458], [4.087, 2.334, 18.903], [5.74, 2.356, 20.155], [8.446, 7.577, 18.883], [0.887, 7.599, 24.212], [9.971, 7.669, 20.248], [6.088, 9.349, 22.261], [5.889, 9.395, 20.179], [1.958, 3.96, 20.312], [3.213, 7.658, 18.865], [0.841, 2.348, 22.254], [6.136, 0.598, 24.217], [3.37, 2.349, 22.454], [8.947, 7.601, 24.271], [4.842, 2.347, 23.844], [4.718, 0.559, 20.578], [7.505, 0.6, 22.746], [3.694, 0.599, 24.267], [4.739, 4.256, 20.204], [4.503, 6.15, 18.492], [7.506, 4.1, 22.744], [9.382, 2.378, 18.669], [5.769, 6.005, 20.139], [0.56, 9.383, 20.172], [0.838, 9.347, 22.255], [7.252, 3.876, 20.427], [0.839, 5.849, 22.255], [8.948, 4.101, 24.27], [8.473, 4.262, 18.804], [7.503, 7.6, 22.747], [2.257, 4.097, 22.739], [1.95, 0.588, 20.672], [3.489, 4.336, 18.533], [3.27, 0.532, 19.152], [9.937, 4.162, 20.38], [4.838, 9.348, 23.845], [1.511, 1.672, 18.451], [4.658, 7.758, 20.362], [2.049, 5.927, 18.612], [0.636, 5.827, 20.052], [2.256, 0.599, 22.738], [10.092, 5.849, 23.842], [9.533, 8.819, 15.254], [6.136, 4.098, 24.214], [9.925, 0.578, 20.448], [4.839, 5.847, 23.844], [6.091, 2.348, 22.26], [8.479, 0.576, 19.018], [2.63, 8.062, 16.782], [2.338, 3.34, 16.853], [3.694, 7.598, 24.266], [1.784, 8.651, 14.599], [0.887, 0.6, 24.21], [7.273, 0.63, 20.663], [7.297, 9.366, 18.727], [9.84, 9.554, 18.302], [0.46, 2.423, 20.16], [3.366, 9.349, 22.455], [8.616, 9.35, 22.458], [6.135, 7.598, 24.219], [4.584, 9.571, 18.459], [3.847, 7.056, 14.836], [5.719, 6.467, 14.033], [9.725, 5.848, 18.524], [1.368, 6.392, 15.363], [7.526, 3.908, 16.971], [0.819, 9.602, 16.648], [7.288, -0.633, 15.957], [6.027, 2.296, 15.728], [5.49, 1.176, 12.536], [1.909, 9.425, 18.644], [6.171, 4.724, 15.004], [8.031, 8.558, 15.676], [10.659, 7.408, 13.778], [3.241, 0.887, 16.909], [8.142, 7.622, 16.864], [2.006, 1.876, 16.954], [7.278, 7.764, 14.585], [9.394, 4.417, 12.353], [5.708, 0.539, 16.879], [0.953, 1.2, 16.078], [2.469, 7.438, 15.379], [6.188, 3.749, 16.224], [7.222, 7.661, 20.626]]}, "run_times": ["melt and quench of 2 cells with the learned potential PET-MAD, 64 runs (168 atoms): 2,691 to 5,800 s each on 4 vCPUs (AMD EPYC, Intel Xeon).", "r²SCAN relaxation, 128 runs (168 atoms): 142 to 1,393 s each on 16 vCPUs (AMD EPYC, Intel Xeon).", "HSE06 single point, 4 runs (168 atoms): 432 to 876 s each on 16 vCPUs (AMD EPYC, Intel Xeon)."]}